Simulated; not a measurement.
{"formula": "Ba3SnGe2O8", "space_group": "P-3m1", "property": "orbital make-up of the electronic states", "method": {"name": "r²SCAN, with Löwdin's projections of the states", "program": "our DFT code", "known_error": "In our tests on 61 crystals, our DFT code and VASP agreed within 0.05 eV on a centre and 1 point on a share nine times in ten, but another choice of orbitals often changes a share by 10 to 60% of itself, and typically moves a centre by 0.1 eV, or by 0.3 for an early metal's d and 0.7 for a metal's p."}, "notes": ["Our DFT code projects the states on free atoms' orbitals, made orthogonal by Löwdin's method, and our own script averages over energy, so counts and shares are approximate.", "A shell's centre is the mean energy of the middle 80% of its filled states, over all its element's atoms, and its marks are the means around their 10% and 90% points. Its count includes its share of the bonds, so a formally empty shell has one too.", "What a shell has below the lowest energy that is counted, as in the 2s bands of N, O and F, is left out, so its count can be short.", "Energies are from the valence-band top, and states are counted down to −12 eV, or −17 for Ba 5p, Sn 5s and Ge 4s. A shell may have gaps between its marks, so its centre is a mean and needn't be a level. Weight in a distant band can pull a mark far out, and the centre too.", "The shares of the highest filled and the lowest empty state are means over any states that are degenerate with them. Those within 0.3 eV can differ, since a flatter band nearby can outweigh that state.", "The rest of the states lies in shells that aren't named, such as most elements' outer s, or in no orbital, as between the atoms. Most metals' empty p shells aren't projected on, so their neighbours' counts and shares take in part of that weight.", "The empty d shell of Ba is projected on for the shares, and not for the counts.", "The d shell of Ba is wide enough to take in part of the neighbours' states, so its weight in the filled states can be too high.", "These states are calculated without spin–orbit coupling, which would split Ba 5p and Sn 5p.", "The remaining notes are on the crystal's structure and ground state.", "The gap in r²SCAN is typically 20 to 30% too narrow, by our tests.", "With spin–orbit coupling a gap in r²SCAN is usually too narrow, so it needn't be nearer the real one than the gap without."], "values": {"filled_shells": {"Ba 5p": {"electrons_per_atom": 5.9, "centre_eV": -12.46, "lower_mark_eV": -12.6, "upper_mark_eV": -11.8}, "Sn 5s": {"electrons_per_atom": 1.7, "centre_eV": -4.04, "lower_mark_eV": -8.8, "upper_mark_eV": -0.1}, "Sn 5p": {"electrons_per_atom": 1.0, "centre_eV": -5.0, "lower_mark_eV": -7.5, "upper_mark_eV": -2.9}, "Ge 4s": {"electrons_per_atom": 0.5, "centre_eV": -7.9, "lower_mark_eV": -9.2, "upper_mark_eV": -5.1}, "Ge 4p": {"electrons_per_atom": 1.0, "centre_eV": -4.87, "lower_mark_eV": -5.9, "upper_mark_eV": -3.0}, "O 2p": {"electrons_per_atom": 5.1, "centre_eV": -3.34, "lower_mark_eV": -6.0, "upper_mark_eV": -2.2}}, "shares_within_0.3_eV_of_the_valence_band_top_percent": {"O 2p": 47, "Sn 5s": 36, "Ge 4p": 5, "Ba 5d": 3, "Ge 4s": 1, "the rest": 8}, "shares_within_0.3_eV_of_the_conduction_band_bottom_percent": {"Sn 5p": 32, "Ba 5d": 29, "O 2p": 10, "Ge 4p": 5, "Ge 4s": 3, "the rest": 21}, "shares_of_the_highest_filled_state_percent": {"O 2p": 49, "Sn 5s": 35, "Ge 4p": 5, "Ba 5d": 4, "the rest": 8}, "shares_of_the_lowest_empty_state_percent": {"Ba 5d": 40, "Sn 5p": 30, "Ge 4p": 8, "O 2p": 7, "the rest": 15}}, "structure": {"cell": {"a": 5.957, "c": 7.64}, "sites": [["Ba", "1a", 0, 0, 0], ["Ba", "2d", "1/3", "2/3", 0.3379], ["Sn", "1b", 0, 0, 0.5], ["Ge", "2d", "1/3", "2/3", 0.7967], ["O", "2d", "1/3", "2/3", 0.0225], ["O", "6i", 0.1753, 0.8247, 0.7051]], "relaxed_in": "r²SCAN", "starting_structure": "a calculated one from the Alexandria database"}, "ground_state": {"method": "r²SCAN", "program": "our DFT code", "energy_above_hull_meV_per_atom": 122, "magnetic_order": "none"}, "notes_on_the_results": {"notes": ["The highest energy at which Ba 5p holds most of the states is −12.24 eV, and the next band begins 2.85 eV above that."]}, "run_times": {"this_property": ["Our DFT code, r²SCAN single point with density of states, 2 runs (14 atoms, 100 k-points, 968-point k-mesh for the density of states): 14 to 17 s each on 16 vCPUs (AMD EPYC).", "Of these, the runs added for the analysis of the shells (methods run: r²SCAN) used 3.7 vCPU-minutes.", "Of these, the runs added for the analysis of the band edges (methods run: r²SCAN) used 4.5 vCPU-minutes.", "A calculation may also rest on runs that weren't added for it."]}}